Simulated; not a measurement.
{"formula": "CsSrNpCl6", "space_group": "P-31c", "property": "relaxed structure and formation energy", "method": {"name": "r²SCAN+rVV10", "program": "dft", "known_error": "On compounds of Pa to Cm in our tests, with or without rVV10, it missed over 50 measured formation enthalpies by 0.07 to 0.08 eV per atom and 147 volumes by 2.2% on average."}, "notes": ["A learned potential took the relaxation's first steps, and DFT finished it. No distortion of lower symmetry was looked for, except any that an order of spins or orbitals brings, so the crystal may be unstable against one.", "In our tests the cohesive energies of Th to Cm missed by up to 1 eV per atom.", "A partly filled 5f shell has several states in r²SCAN, and a calculation can end in one that is up to 0.1 eV per atom above the lowest, with another gap and another ranking of the magnetic orders.", "The moments on neptunium are the spins alone, without the orbital moment, which opposes the spin and is usually as large or larger. The real moments on neptunium, and their order, may be quite different, or they may vanish.", "Neptunium has no stable isotope, so this crystal is radioactive.", "r²SCAN+rVV10 can choose the wrong magnetic order, or give one to a crystal that really has none."], "caution": "Some of these results are doubtful; see the notes after them.", "structure": {"cell": {"a": 7.509, "c": 13.773}, "sites": [["Cs", "2b", 0, 0, 0], ["Sr", "2c", "1/3", "2/3", 0.25], ["Np", "2d", "2/3", "1/3", 0.25], ["Cl", "12i", 0.0131, 0.3897, 0.6362]], "relaxed_in": "r²SCAN+rVV10", "before_relaxation": {"source": "a calculated one from the Alexandria database", "space_group": "P-31c", "cell": {"a": 7.542, "c": 14.778}, "sites": [["Cs", "2b", 0, 0, 0], ["Sr", "2c", "1/3", "2/3", 0.25], ["Np", "2d", "2/3", "1/3", 0.25], ["Cl", "12i", 0.0165, 0.3849, 0.6449]]}}, "values": {"formation_energy_eV_per_atom": -2.555, "cohesive_energy_eV_per_atom": 4.28, "band_gap_eV": 1.91, "gap_is_direct": false, "least_direct_gap_eV": 1.94, "density_g_per_cm3": 3.31, "volume_Å3_per_atom": 37.36, "magnetic_order": "ferromagnetic", "kind_of_order_is_decided_in_this_method": false, "net_moment_μB_per_formula_unit": 4.0, "dimensions_of_bonding": 3, "is_polar": false, "nearest_neighbours_Å": {"Np–Cl": 2.75, "Sr–Cl": 2.88, "Cs–Cl": 3.44}, "neighbours": {"Cs": "6 Cl at 3.44 Å [CsCl₆ octahedron, angles 87 to 93°]", "Sr": "6 Cl at 2.88 Å [SrCl₆ octahedron, angles 77 to 98°]", "Np": "6 Cl at 2.75 Å [NpCl₆ octahedron, angles 82 to 98°]", "Cl": "1 Np at 2.75 Å, 1 Sr at 2.88 Å and 1 Cs at 3.44 Å"}}, "notes_on_the_results": {"notes": ["Through its 6 Cl, Sr shares edges with 3 Np. Through its 6 Cl, Np shares edges with 3 Sr. That count leaves out Cs.", "The formation energy is relative to bcc Cs, fcc Sr (ferromagnetic in r²SCAN+rVV10, unlike the real metal; the moments lower that metal by about 8 meV per Sr atom), α-Np and Cl₂ molecules.", "No energy above the hull was calculated in this method.", "The magnetic order is undecided, since the lowest states are too close to rank with confidence. The spins lie 7.5 Å or more apart and hardly couple, so they would be paramagnetic at all but the lowest temperatures.", "An order of the f orbitals strains the crystal by up to 1.1% and shifts atoms by up to 0.05 Å, which is averaged out in the structure that is given.", "The band gap is indirect, from Γ to L. Both edges of the gap belong to the majority spin. The least direct gap within one spin lies at Γ. r²SCAN puts the filled 5f levels of neptunium too high and the empty ones too low, so the real gap may be much wider than r²SCAN's, as it was by 1.5 to 2 eV in our tests of three dioxides.", "The f electrons can settle in several states here, and a plain start needn't reach the lowest. So after a first relaxation and search of the magnetic orders, the DFT code searched for it, on coarse settings and with no symmetry imposed. The r²SCAN+rVV10 structure and order were then found again, starting from that search's orbitals, which have less symmetry than the structure that is given, as the final ones may. A lower state may still exist, as in a larger cell. Each search of the orbitals was also tried with a negligible U, of 10⁻⁶ eV, which can change where it ends. The crystal isn't compared with competing phases, since their orbitals weren't searched in that way. The ground state wasn't run with spin–orbit coupling."]}, "run_times": {"relaxation_and_ground_state": ["The learned potential PET-OMat, first guess at the structure, which DFT may not use (18 atoms): 8 s on 4 vCPUs (Intel Xeon).", "r²SCAN+rVV10 single point, 18 runs (spin-polarised): from 61 s (18 atoms, 16 k-points, light settings) to 9.0 min (18 atoms, 48 k-points) on 4 vCPUs (Intel Xeon), summing to 46 min.", "r²SCAN+rVV10 single point, 11 runs (spin-polarised, light settings): from 37 s (18 atoms, 32 k-points) to 2.0 min (36 atoms, 50 k-points) on 16 vCPUs (Intel Xeon), summing to 14 min.", "r²SCAN+rVV10 relaxation, 6 runs (18 atoms, spin-polarised): from 76 s (18 k-points, 2 steps) to 5.0 min (60 k-points, 2 steps) on 16 vCPUs (Intel Xeon), summing to 19 min.", "r²SCAN+rVV10 relaxation, 2 runs (36 atoms, 12 k-points, spin-polarised): 7.1 min (2 steps) and 29 min (14 steps) on 32 vCPUs (Intel Xeon).", "r²SCAN+rVV10 relaxation (18 atoms, 18 k-points, spin-polarised, 10 steps): 10 min on 4 vCPUs (Intel Xeon).", "r²SCAN+rVV10 relaxation, with its SCF unconverged, 2 runs (36 atoms, 12 k-points, spin-polarised): 6.1 to 6.8 min each on 16 vCPUs (Intel Xeon).", "r²SCAN+rVV10 search for the lowest filling of the orbitals, 4 runs (18 atoms, spin-polarised, light settings): from 40 s (4 k-points) to 2.5 min (2×2×2 k-mesh) on 4 vCPUs (Intel Xeon), summing to 6.7 min.", "r²SCAN+rVV10 single point with band energies (18 atoms, 60 k-points, bands at 44 k-points, spin-polarised): 2.4 min on 16 vCPUs (Intel Xeon).", "r²SCAN+rVV10 single point with band energies (18 atoms, 60 k-points, bands at 30 k-points, spin-polarised): 14 min on 4 vCPUs (Intel Xeon).", "Together these used 37 vCPU-hours."]}}